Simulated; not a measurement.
{"title": "A matched pair for the selective deposition of Ru: Ru(dmpd)₂, with SiMe₃(NMe₂) as the inhibitor, on Ru(0001) and on SiOCH", "precursor": "Ru(dmpd)₂ [bis(2,4-dimethylpentadienyl)ruthenium]", "inhibitor": "SiMe₃(NMe₂) [(dimethylamino)trimethylsilane]", "co-reactant": "H₂ [hydrogen]", "series": ["Selective deposition: each precursor, after SiMe₃(NMe₂) [(dimethylamino)trimethylsilane], on two surfaces. The first is bare Ru(0001), and the second is methylated amorphous SiO₂ (a model of SiOCH), with 2.8 Si–CH₃ and 1.4 OH per nm²", "Selective deposition: Ru(dmpd)₂ [bis(2,4-dimethylpentadienyl)ruthenium], after each inhibitor, on two surfaces. The first is bare Ru(0001), and the second is methylated amorphous SiO₂ (a model of SiOCH), with 2.8 Si–CH₃ and 1.4 OH per nm²"], "method": "Plane-wave PAW DFT, on periodic slabs. Learned potentials quenched any glass and proposed the poses and paths, and r²SCAN+rVV10 refined the lowest, so it gives the structures, bond lengths and charges. The other functionals' energies are single points on those structures, with hybrids only where the slab has a gap. A lower pose or path may exist, and only a few sorts of first reaction were searched. On a layer those were up to three sorts at what is left of the surface, and one attack on the inhibitor.", "known_errors": "Such calculations failed our test of whether they predict a measured selectivity. A kinetic rule, which we fixed beforehand, turned their energies into a call of growth on one surface, on the other, or with no selectivity. It was right for 22 of 50 published cases (44%), where always saying “no selectivity” is right for 25. Of the 25 selective cases it got 6 and had 3 backwards, and it called 9 of the other 25 selective. Where all the functionals agreed it was right for 19 of 38. On 24 further cases it got 11, as does that same guess. This tests the slabs, the energies and that rule together, and says nothing of any one energy's accuracy. The simpler comparisons of rates that are given here weren't tested themselves, and neither they nor the methods' agreement should be read as a forecast of whether or where a film grows. Each surface is one small, ideal patch, which is taken to stay as it is. A rate is that of the most reactive site that was found, however scarce, so a face with few such sites can seem as reactive as one with many. Steps, grain boundaries, dirt, later reactions, the precursor's decomposition in the gas and the growth of nuclei are left out, so a ratio of first steps' rates isn't a film's selectivity. This method's transition states missed our check against measurements: r²SCAN+rVV10 put 18 of 19, mostly of small molecules on silicon and metals, lower against the gas than experiments do, and was off by 0.38 eV on average (76% of their mean size, or 3.7 decades in a rate at 250 °C), and rev-vdW-DF2 by 0.30 eV (59%). A second check judged r²SCAN+rVV10's mean errors by pass marks that we fixed beforehand. Its measurements are mostly of small molecules, and its desorptions mostly of weakly bound ones, near 200 K. The 55 free-energy barriers to desorption from metals were 22% off, mostly too high, which passes, but is no better than guessing one value for all (rev-vdW-DF2 was 30% off, mostly too low, and misses). Without Au and Ag r²SCAN+rVV10's error is 32%, which would miss. The 31 on bare oxides and graphite were 18% off, which passes (rev-vdW-DF2 was 29% off, and misses). The 20 prefactors of desorption were 1.5 decades off, mostly too high, which only just passes, but is no better than guessing one value for all. The 16 free-energy barriers to a first reaction on metals were 26% off, mostly too low, which misses (rev-vdW-DF2 was 26% off, mostly too low, and misses). The 14 free-energy barriers to a layer's decomposition on metals were 51% off, mostly too high, which misses, and is no better than guessing one value for all (rev-vdW-DF2 was 50% off, and misses). The worst was four times too high, in a perfect layer that left its fragments no free site, and 3 more layers gave no value. The 10 chances that a precursor reacts at a collision were 4.2 decades off, too high in 8, which misses, and is no better than guessing one value for all (rev-vdW-DF2 was 4.0 decades off, too high in 8, and misses). About half of those references are our estimates from the dose that saturates a face, whereas the calculation is for its best site. The 12 chances that H₂ or CH₄ reacts at a collision with a metal were 1.6 decades off, too high in 12, which passes (rev-vdW-DF2 was 1.0 decades off, too high in 10, and passes). The 43 full layers' densities were 27% off, which misses. On metals the outcome was right for 42 of 43 molecules that react on heating, and 18 of 27 that leave whole, which misses. Another 5 of its slowest cases hadn't ended. No rate was checked for a precursor of Mo, Ru or Hf, on a native oxide, or for any precursor on a layer. The SiOCH slab may not be in its lowest form. ", "definitions": "Energies are electronic ones, in eV, with no zero-point term. A binding energy, a top and a reaction energy count from the surface and the molecule apart, and are negative where they lie lower. A reaction's top is its highest saddle, or what stands in for one, and its products may lie higher still. Its barrier is that top above the whole molecule's bound state, as it's given. No barrier was searched between that state and the gas or a path's start, so the desorption barrier is taken as the binding's size. A reaction's values are those of the site where its path was followed, and its product may lie lower at another. A table of the fastest reaction's rates takes each method's own fastest at each temperature. But on a layer each reaction's way in from the gas was followed too, and gives the top where it's the harder step. A layer's loss counts from the intact layer, with any co-reactant apart. It's that of one of the better-held molecules, so a weaker one may go sooner, and the last ones later. A method that has no value for it is given r²SCAN+rVV10's in the fates. Those and the uptakes are a freshly dosed layer's, before any co-reactant. A star marks what is bound to the surface, and ·H a molecule or ligand that has taken up a hydrogen.", "rates": {"about": "Rates are by transition-state theory, from each named method's energies on r²SCAN+rVV10's structures, with a value for each temperature. The spread is the range of the methods' logarithms. rev-vdW-DF2 and optB88-vdW are close kin, so their agreement shows little. Gases are ideal, with their translation, rigid rotation, symmetry number and spin. Calculated vibrations are r²SCAN+rVV10's harmonic ones, of the whole molecule and of the surface's light atoms that it engages. A small imaginary one counts as real, and any under 50 cm⁻¹ is raised to that. Estimated vibrations come from a rule of ours, which turns a gas's rigid motions into soft vibrations and is fitted to calculated ones, so their prefactors are only typical ones. On 919 calculated states, most of them outside that fit, it misses the free energy's thermal part by 12% on average (about 13-fold in a rate at 280 °C), and by far more with bulky ligands, so it's shifted to match a like calculated state where there is one. For a bulky precursor that is bonded or reacting on an insulator's layer, that shift instead comes from fits of ours to how tightly its structure is held, made on about 4,000 calculated states. With each face left out in turn, they miss those states' thermal part by 5% on average (about threefold in a rate at 250 °C). They're less sure in the most crowded states, and at a top that is no saddle. On a conductor's layer the same fits are used, and are less sure, since they were made on insulators. They're corrected there by half of their mean miss on the clean face, for that precursor or else for others. Every site is taken to cover 0.2 nm², to match the calculated one, to ignore its neighbours and to trap each molecule that strikes it while it's empty. Desorption follows from that by detailed balance. “At once” marks a constant over kT/h, about 10¹³ s⁻¹, where this theory fails and no spread is given. A reaction's rate is how fast an unreacted site is converted for good, if that were its only reaction. A product can fall back until its by-product leaves, or until a further step uses it up, which is assumed to take a second. Only the time that a site spends unreacted is counted, so a rate can exceed that step's. A layer's group that leaves as a molecule counts as lost only once it's in the gas. An H atom that splits off an arriving molecule on a metal is assumed not to return. The rate includes the wait for a molecule, so it can't exceed the collisions, and methods that all reach that limit may still differ on the barrier. Tunnelling, other conformers and a weakly bound molecule's free gliding are left out, so the spread isn't the whole error. These are single steps on an ideal face, and not rates of growth.", "celsius": [150, 250, 350], "pressures_Pa": {"precursor": 10, "inhibitor": 100, "co-reactant": 100}}, "surfaces": {"Ru(0001)": {"is": "bare Ru(0001)", "work_function_eV": {"r²SCAN+rVV10": 5.15}}, "SiOCH": {"is": "methylated amorphous SiO₂ (a model of SiOCH), with 2.8 Si–CH₃ and 1.4 OH per nm²", "note": "This is one patch of 1.5 nm² of one glass, whose sites differ from each other and from other patches'. It has strained small rings, and hollows about 5 Å deep. Its methyls are all on top, where a real low-k film also has them inside, and often pores.", "slab's_band_edges_from_the_vacuum_eV": {"r²SCAN+rVV10": {"highest_filled": -7.73, "lowest_empty": -1.43}, "HSE06-D3(BJ)": {"highest_filled": -8.57, "lowest_empty": -1.24}}}}, "precursor_on_the_clean_surfaces": {"Ru(0001)": {"doubts": ["Some of these results are doubtful; see the notes after them."], "whole_molecule": {"shortest_distances_Å": {"its Ru to the face's Ru": 2.62, "its C to the face's Ru": 2.16}, "its_most_stretched_bond": "Ru–C, by 91%", "bader_charge_of_the_bound_molecule_e": -0.93, "binding_energy_eV": {"r²SCAN+rVV10": -3.71, "rev-vdW-DF2": -3.01, "optB88-vdW": -2.71, "spread": "1.00 eV (27%)"}, "vibrations": "calculated", "desorption": {"log10_prefactor_per_second_at_250_C": 19.7, "log10_rate_constant_per_second": {"r²SCAN+rVV10": [-27.1, -18.2, -12.1], "rev-vdW-DF2": [-18.8, -11.4, -6.5], "optB88-vdW": [-15.1, -8.5, -4.0], "spread": [12.0, 9.7, 8.1]}}}, "fastest_reaction_by_r²SCAN+rVV10_at_250_C": {"equation": "Ru(dmpd)₂ → C₁₄H₂₁Ru* + H*, by C–H scission", "doubts": ["Some of these results are doubtful; see the notes after them."], "sort": "scission of one of its C–H bonds", "lengths_at_its_top_Å": {"C–H, parting": 1.42}, "bader_charge_of_the_gas's_atoms_at_its_end_e": -1.31, "barrier_eV": {"r²SCAN+rVV10": 0.06, "rev-vdW-DF2": 0.06, "optB88-vdW": 0.1, "spread": "0.04 eV"}, "top_eV": {"r²SCAN+rVV10": -3.65, "rev-vdW-DF2": -2.96, "optB88-vdW": -2.6, "spread": "1.05 eV (29%)"}, "reaction_energy_eV": {"r²SCAN+rVV10": -4.45, "rev-vdW-DF2": -3.7, "optB88-vdW": -3.37, "spread": "1.08 eV (24%)"}, "vibrations": "calculated", "notes_on_the_results": {"doubts": ["On its path the molecule comes near its periodic image, so the values include that contact.", "Its reaction energy is that of a lower form of the product, to which no way was calculated."]}}, "log10_rate_of_the_fastest_reaction_per_site_per_second": {"r²SCAN+rVV10": [4.2, 4.1, 4.1], "rev-vdW-DF2": [4.2, 4.1, 4.1], "optB88-vdW": [4.2, 4.1, 4.1], "spread": [0.0, 0.0, 0.0]}, "notes_on_the_results": {"doubts": ["The bound molecule comes within 2.5 Å of its periodic image, so its energy includes that contact.", "The bound molecule has a bond far longer than in the gas (Ru–C, by 91%), so it's only loosely called whole. Its binding, and the barriers that count from it, are those of a molecule that has already opened or partly come apart."]}}}, "inhibitor_on_the_clean_surfaces": {"Ru(0001)": {"whole_molecule": {"shortest_distances_Å": {"its N to the face's Ru": 2.35}, "its_most_stretched_bond": "Si–N, by 5%", "bader_charge_of_the_bound_molecule_e": 0.03, "binding_energy_eV": {"r²SCAN+rVV10": -1.45, "rev-vdW-DF2": -1.1, "optB88-vdW": -1.15, "spread": "0.35 eV (24%)"}, "vibrations": "calculated", "desorption": {"log10_prefactor_per_second_at_250_C": 18.7, "log10_rate_constant_per_second": {"r²SCAN+rVV10": [1.7, 5.0, 7.2], "rev-vdW-DF2": [5.9, 8.4, 10.0], "optB88-vdW": [5.3, 7.9, 9.6], "spread": [4.2, 3.4, 2.8]}}}, "fastest_reaction_by_r²SCAN+rVV10_at_250_C": {"equation": "SiMe₃(NMe₂) → C₅H₁₄NSi* + H*, by C–H scission", "doubts": ["Some of these results are doubtful; see the notes after them."], "sort": "scission of one of its C–H bonds", "lengths_at_its_top_Å": {"C–H, parting": 1.45}, "bader_charge_of_the_gas's_atoms_at_its_end_e": -0.6, "barrier_eV": {"r²SCAN+rVV10": 0.3, "rev-vdW-DF2": 0.34, "optB88-vdW": 0.47, "spread": "0.17 eV (57%)"}, "top_eV": {"r²SCAN+rVV10": -1.16, "rev-vdW-DF2": -0.77, "optB88-vdW": -0.69, "spread": "0.47 eV (41%)"}, "reaction_energy_eV": {"r²SCAN+rVV10": -2.25, "rev-vdW-DF2": -1.81, "optB88-vdW": -1.68, "spread": "0.57 eV (25%)"}, "vibrations": "calculated", "log10_prefactor_per_second_at_250_C": 12.0, "notes_on_the_results": {"doubts": ["Its reaction energy is that of a lower form of the product, to which no way was calculated."]}}, "log10_rate_of_the_fastest_reaction_per_site_per_second": {"r²SCAN+rVV10": [5.4, 5.3, 5.3], "rev-vdW-DF2": [5.4, 5.3, 5.1], "optB88-vdW": [5.4, 5.2, 4.7], "spread": [0.0, 0.1, 0.6]}, "other_reactions": [{"equation": "SiMe₃(NMe₂) → SiMe₃* + NMe₂*", "doubts": ["Some of these results are doubtful; see the notes after them."], "r²SCAN+rVV10": {"reaction_energy_eV": -2.14}, "notes_on_the_results": {"doubts": ["No path was found.", "On its path the molecule comes near its periodic image, so the values include that contact.", "Its reaction energy is that of a lower form of the product, to which no way was calculated."]}}]}, "SiOCH": {"cell": "1.45 nm², 109 atoms before the gas, 1×1 k-points and 540 eV", "whole_molecule": {"shortest_distances_Å": {"its N to the face's H": 1.68}, "bader_charge_of_the_bound_molecule_e": 0.08, "binding_energy_eV": {"r²SCAN+rVV10": -0.84, "rev-vdW-DF2": -0.79, "optB88-vdW": -0.98, "HSE06-D3(BJ)": -0.88, "ωB97M-V": -0.82, "spread": "0.19 eV (23%)"}, "vibrations": "calculated", "desorption": {"log10_prefactor_per_second_at_250_C": 18.2, "log10_rate_constant_per_second": {"r²SCAN+rVV10": [9.3, 11.0, 12.2], "rev-vdW-DF2": [9.9, 11.5, 12.6], "optB88-vdW": [7.6, 9.7, 11.0], "HSE06-D3(BJ)": [8.8, 10.6, 11.8], "ωB97M-V": [9.5, 11.2, 12.3], "spread": [2.3, 1.8, 1.6]}}}, "fastest_reaction_by_r²SCAN+rVV10_at_250_C": {"equation": "O–H* + SiMe₃(NMe₂) → O–SiMe₃* + HNMe₂", "sort": "exchange of its NMe₂ with the face's O–H", "lengths_at_its_top_Å": {"O–H, parting": 1.65, "H–N, forming": 1.05, "Si–O, forming": 2.31}, "barrier_eV": {"r²SCAN+rVV10": 0.56, "rev-vdW-DF2": 0.52, "optB88-vdW": 0.49, "HSE06-D3(BJ)": 0.58, "ωB97M-V": 0.5, "spread": "0.09 eV (16%)"}, "top_eV": {"r²SCAN+rVV10": -0.28, "rev-vdW-DF2": -0.27, "optB88-vdW": -0.49, "HSE06-D3(BJ)": -0.3, "ωB97M-V": -0.32, "spread": "0.22 eV (79%)"}, "reaction_energy_with_the_by_product_in_the_gas_eV": {"r²SCAN+rVV10": -1.0, "rev-vdW-DF2": -0.93, "optB88-vdW": -1.06, "HSE06-D3(BJ)": -1.07, "ωB97M-V": -1.02, "spread": "0.14 eV (14%)"}, "desorption_barrier_of_the_by_product_eV": {"r²SCAN+rVV10": 0.41, "rev-vdW-DF2": 0.4, "optB88-vdW": 0.57, "HSE06-D3(BJ)": 0.46, "ωB97M-V": 0.45, "spread": "0.17 eV (41%)"}, "vibrations": "calculated", "log10_prefactor_per_second_at_250_C": 11.9}, "log10_rate_of_the_fastest_reaction_per_site_per_second": {"r²SCAN+rVV10": [0.6, 0.3, 0.0], "rev-vdW-DF2": [0.5, 0.2, 0.0], "optB88-vdW": [3.0, 2.2, 1.7], "HSE06-D3(BJ)": [0.8, 0.4, 0.2], "ωB97M-V": [1.1, 0.6, 0.4], "spread": [2.5, 2.0, 1.7]}}}, "inhibitor_layers": {"Ru(0001)": {"form": "a layer of SiC₅H₁₄N from SiMe₃(NMe₂), held by C–Ru and N–Ru bonds (SiMe₃(NMe₂) → SiC₅H₁₄N* + ½ H₂)", "molecules_in_the_cell": 3, "molecules_per_nm2": 1.9, "height_Å": 5.4, "bonds_to_the_face": {"C–Ru": {"for_each_molecule": 3.0, "mean_Å": 2.33}, "N–Ru": {"for_each_molecule": 1.0, "mean_Å": 2.34}}, "share_of_the_face_hidden_from_above": 0.8, "widest_opening_from_above_Å": 1.8, "widest_opening_with_one_missing_Å": 7.6, "energy_of_adding_the_first_eV": {"r²SCAN+rVV10": -1.65, "rev-vdW-DF2": -1.35, "optB88-vdW": -1.29, "spread": "0.36 eV (22%)"}, "loss_by_heat": {"equation": "C₅H₁₄NSi* → CH₂* + C₄H₁₂NSi*", "doubts": ["Only the scission of one of each molecule's Si–C bonds was searched. Its other bonds may part far sooner.", "Some of these results are doubtful; see the notes after them."], "top_eV": {"r²SCAN+rVV10": 0.25, "rev-vdW-DF2": 0.23, "optB88-vdW": 0.3, "spread": "0.07 eV (28%)"}, "reaction_energy_eV": {"r²SCAN+rVV10": -0.73, "rev-vdW-DF2": -0.68, "optB88-vdW": -0.59, "spread": "0.14 eV (19%)"}, "vibrations": "calculated and estimated", "log10_rate_of_crossing_its_top_per_molecule_per_second": {"r²SCAN+rVV10": [10.1, 10.6, 11.0], "rev-vdW-DF2": [10.3, 10.8, 11.1], "optB88-vdW": [9.4, 10.1, 10.5], "spread": [0.9, 0.7, 0.6]}, "notes_on_the_results": {"doubts": ["By r²SCAN+rVV10 at 250 °C its product mostly falls back, so its rate of crossing is an upper limit on its decomposing by this path.", "Another proposed path, which might be lower, came to nothing in DFT.", "In C₅H₁₄NSi* → CH₂* + C₄H₁₂NSi* nothing was followed to the gas. Its products were reached by no joined path, and may still lie far above their lowest places. So the molecule may decompose nearly as fast as it crosses that top.", "Its reaction energy is that of a lower form of the product, to which no way was calculated."]}}, "loss_by_H₂": {"equation": "C₅H₁₄NSi* + H₂ → SiMe₃(NMe₂) + H*", "doubts": ["Some of these results are doubtful; see the notes after them."], "top_eV": {"r²SCAN+rVV10": -0.13, "rev-vdW-DF2": 0.01, "optB88-vdW": 0.06, "spread": "0.19 eV (146%)"}, "reaction_energy_with_the_by_product_in_the_gas_eV": {"r²SCAN+rVV10": 0.61, "rev-vdW-DF2": 0.45, "optB88-vdW": 0.54, "spread": "0.16 eV (26%)"}, "vibrations": "calculated", "log10_rate_per_molecule_per_second": {"r²SCAN+rVV10": [-1.6, 2.5, 4.5], "rev-vdW-DF2": [1.6, 3.6, 3.9], "optB88-vdW": [2.0, 3.4, 3.5], "spread": [3.6, 1.1, 1.0]}, "notes_on_the_results": {"doubts": ["Its path passes through a minimum at -1.14 eV in r²SCAN+rVV10, and its rate includes the wait there, with another state's vibrations standing in for that minimum's.", "This is of H₂'s binding. The face has rearranged under the bound molecule, in that 2 of its Ru–C and 1 of its Ru–H bonds parted. The binding includes that, and no barrier to it was searched for.", "This is of H₂'s binding. The bound molecule has a bond far longer than in the gas (H–H, by 31%), so it's only loosely called whole.", "The layer is crowded, in that its weakest molecule gains 0.4 eV less than a lone one in r²SCAN+rVV10. Any one molecule's loss can relieve that, so a fast loss may only thin the layer."]}}}, "SiOCH": {"form": "a layer of SiC₃H₉ from SiMe₃(NMe₂), held by Si–O bonds, in place of some of the face's H (SiMe₃(NMe₂) + H* → SiC₃H₉* + C₂H₇N)", "doubts": ["Some of these results are doubtful; see the notes after them."], "molecules_in_the_cell": 1, "molecules_per_nm2": 0.7, "height_Å": 3.1, "bonds_to_the_face": {"Si–O": {"for_each_molecule": 1.0, "mean_Å": 1.65}}, "share_of_the_face_hidden_from_above": 0.2, "widest_opening_from_above_Å": 10.4, "face's_protons_left_in_the_cell": {"O–H": 1}, "energy_of_adding_the_first_eV": {"r²SCAN+rVV10": -1.0, "rev-vdW-DF2": -0.94, "optB88-vdW": -1.09, "HSE06-D3(BJ)": -1.1, "ωB97M-V": -1.03, "spread": "0.16 eV (16%)"}, "loss_by_H₂": {"equation": "C₃H₉Si* + H₂ → C₃H₁₀Si + H*", "top_eV": {"r²SCAN+rVV10": 2.55, "rev-vdW-DF2": 2.48, "optB88-vdW": 2.53, "HSE06-D3(BJ)": 2.57, "ωB97M-V": 2.67, "spread": "0.19 eV (7%)"}, "reaction_energy_with_the_by_product_in_the_gas_eV": {"r²SCAN+rVV10": 1.37, "rev-vdW-DF2": 1.31, "optB88-vdW": 1.5, "HSE06-D3(BJ)": 1.38, "ωB97M-V": 1.38, "spread": "0.19 eV (14%)"}, "vibrations": "calculated", "log10_rate_per_molecule_per_second": {"r²SCAN+rVV10": [-27.3, -21.4, -17.4], "rev-vdW-DF2": [-26.5, -20.7, -16.8], "optB88-vdW": [-27.1, -21.2, -17.2], "HSE06-D3(BJ)": [-27.5, -21.5, -17.5], "ωB97M-V": [-28.8, -22.6, -18.4], "spread": [2.3, 1.9, 1.6]}}, "notes_on_the_results": {"doubts": ["One more molecule can be added, and only our criterion on its energy stops the layer there."]}}}, "precursor_on_a_full_layer": {"Ru(0001)": {"note": "These take the layer as given, though r²SCAN+rVV10 doesn't show it to stay at 150 or 250 or 350 °C.", "cell": "1.57 nm², with 163 atoms in the slab and its layer, 2×2 k-points and a cutoff of 510 eV", "whole_molecule": {"shortest_distances_Å": {"its C to an inhibitor's H": 2.59}, "height_of_its_Ru_above_the_undisturbed_layer's_highest_heavy_atom_Å": 2.5, "bader_charge_of_the_bound_molecule_e": 0.0, "binding_energy_eV": {"r²SCAN+rVV10": -0.7, "rev-vdW-DF2": -0.6, "optB88-vdW": -0.85, "spread": "0.25 eV (36%)"}, "vibrations": "estimated", "desorption": {"log10_rate_constant_per_second": {"r²SCAN+rVV10": [11.9, "at once", "at once"], "rev-vdW-DF2": ["at once", "at once", "at once"], "optB88-vdW": [10.2, 11.9, 13.0]}}}, "fastest_reaction_by_r²SCAN+rVV10_at_250_C": {"equation": "Ru(dmpd)₂ → C₁₄H₂₁Ru* + H*, by C–H scission", "doubts": ["Some of these results are doubtful; see the notes after them."], "sort": "scission of one of its C–H bonds", "lengths_at_its_top_Å": {"C–H, parting": 1.49}, "barrier_eV": {"r²SCAN+rVV10": 1.27, "rev-vdW-DF2": 1.64, "optB88-vdW": 1.7, "spread": "0.43 eV (34%)"}, "top_eV": {"r²SCAN+rVV10": 0.57, "rev-vdW-DF2": 1.04, "optB88-vdW": 0.85, "spread": "0.47 eV (82%)"}, "reaction_energy_eV": {"r²SCAN+rVV10": -0.12, "rev-vdW-DF2": 0.31, "optB88-vdW": 0.02, "spread": "0.43 eV (358%)"}, "vibrations": "estimated", "log10_prefactor_per_second_at_250_C": 12.2, "notes_on_the_results": {"doubts": ["By r²SCAN+rVV10 at 250 °C its H could return within a second, so its rate holds only if that H is carried off.", "Its saddle wasn't followed down to the reactants and the products.", "The search moved inhibitors by up to 3.9 Å across the face, and the energies include that. No barrier to those moves was calculated, so the layer may block more than this shows."]}}, "log10_rate_of_the_fastest_reaction_per_site_per_second": {"r²SCAN+rVV10": [-7.5, -6.6, -6.0], "rev-vdW-DF2": [-13.1, -11.2, -9.8], "optB88-vdW": [-10.8, -9.3, -8.3], "spread": [5.6, 4.6, 3.8]}}, "SiOCH": {"cell": "1.45 nm², with 121 atoms in the slab and its layer, 1×1 k-points and a cutoff of 540 eV", "whole_molecule": {"shortest_distances_Å": {"its H to the face's O": 2.55}, "height_of_its_Ru_above_the_undisturbed_layer's_highest_heavy_atom_Å": 1.2, "bader_charge_of_the_bound_molecule_e": 0.01, "binding_energy_eV": {"r²SCAN+rVV10": -0.66, "rev-vdW-DF2": -0.62, "optB88-vdW": -0.9, "HSE06-D3(BJ)": -0.75, "ωB97M-V": -0.75, "spread": "0.28 eV (42%)"}, "vibrations": "estimated", "desorption": {"log10_rate_constant_per_second": {"r²SCAN+rVV10": [12.4, "at once", "at once"], "rev-vdW-DF2": [12.9, "at once", "at once"], "optB88-vdW": [9.5, 11.3, 12.5], "HSE06-D3(BJ)": [11.3, 12.8, "at once"], "ωB97M-V": [11.4, 12.8, "at once"], "spread": [3.4, null, null]}}}, "fastest_reaction_by_r²SCAN+rVV10_at_250_C": {"equation": "O–H* + Ru(dmpd)₂ → O–Ru(dmpd)* + Hdmpd", "sort": "exchange of its dmpd with the face's O–H", "lengths_at_its_top_Å": {"O–H, parting": 1.25, "H–C, forming": 1.36, "Ru–O, forming": 2.4}, "barrier_eV": {"r²SCAN+rVV10": 1.64, "rev-vdW-DF2": 1.68, "optB88-vdW": 1.48, "HSE06-D3(BJ)": 1.79, "ωB97M-V": 1.78, "spread": "0.31 eV (19%)"}, "top_eV": {"r²SCAN+rVV10": 0.97, "rev-vdW-DF2": 1.07, "optB88-vdW": 0.58, "HSE06-D3(BJ)": 1.04, "ωB97M-V": 1.03, "spread": "0.49 eV (51%)"}, "reaction_energy_with_the_by_product_in_the_gas_eV": {"r²SCAN+rVV10": 1.33, "rev-vdW-DF2": 1.39, "optB88-vdW": 0.99, "HSE06-D3(BJ)": 1.21, "ωB97M-V": 1.2, "spread": "0.40 eV (30%)"}, "desorption_barrier_of_the_by_product_eV": {"r²SCAN+rVV10": 1.03, "rev-vdW-DF2": 0.98, "optB88-vdW": 1.16, "HSE06-D3(BJ)": 0.82, "ωB97M-V": 0.91, "spread": "0.34 eV (33%)"}, "vibrations": "calculated and estimated", "log10_prefactor_per_second_at_250_C": 13.9}, "log10_rate_of_the_fastest_reaction_per_site_per_second": {"r²SCAN+rVV10": [-12.5, -10.4, -8.9], "rev-vdW-DF2": [-13.7, -11.3, -9.6], "optB88-vdW": [-7.9, -6.6, -5.7], "HSE06-D3(BJ)": [-13.3, -11.0, -9.4], "ωB97M-V": [-13.2, -10.9, -9.3], "spread": [5.8, 4.7, 3.9]}}}, "precursor_on_a_layer_with_one_molecule_missing": {"Ru(0001)": {"note": "These take the layer as given, though r²SCAN+rVV10 doesn't show it to stay at 150 or 250 or 350 °C.", "cell": "1.57 nm², with 142 atoms in the slab and its layer, 2×2 k-points and a cutoff of 510 eV", "doubts": ["Some of these results are doubtful; see the notes after them."], "not_searched": ["No further reaction was searched, since in the learned potential the precursor reacts freely with the face itself."], "whole_molecule": {"shortest_distances_Å": {"its C to the face's Ru": 2.15, "its Ru to the face's Ru": 2.62}, "height_of_its_Ru_above_the_undisturbed_layer's_highest_heavy_atom_Å": -2.3, "bader_charge_of_the_bound_molecule_e": -1.0, "binding_energy_eV": {"r²SCAN+rVV10": -2.16, "rev-vdW-DF2": -1.58, "optB88-vdW": -1.63, "spread": "0.58 eV (27%)"}, "vibrations": "estimated", "desorption": {"log10_prefactor_per_second_at_250_C": 20.4, "log10_rate_constant_per_second": {"r²SCAN+rVV10": [-5.6, -0.6, 2.8], "rev-vdW-DF2": [1.3, 5.0, 7.4], "optB88-vdW": [0.7, 4.5, 7.0], "spread": [6.9, 5.6, 4.6]}}}, "fastest_reaction_by_r²SCAN+rVV10_at_250_C": {"equation": "Ru(dmpd)₂ → C₁₄H₂₁Ru* + H*, by C–H scission", "doubts": ["Some of these results are doubtful; see the notes after them."], "sort": "scission of one of its C–H bonds", "lengths_at_its_top_Å": {"C–H, parting": 1.4}, "barrier_eV": {"r²SCAN+rVV10": 0.07, "rev-vdW-DF2": 0.06, "optB88-vdW": 0.1, "spread": "0.04 eV"}, "top_eV": {"r²SCAN+rVV10": -2.09, "rev-vdW-DF2": -1.53, "optB88-vdW": -1.53, "spread": "0.56 eV (27%)"}, "reaction_energy_eV": {"r²SCAN+rVV10": -2.74, "rev-vdW-DF2": -2.15, "optB88-vdW": -2.19, "spread": "0.59 eV (22%)"}, "vibrations": "estimated", "notes_on_the_results": {"doubts": ["The search moved inhibitors by up to 2.6 Å across the face, and the energies include that. No barrier to those moves was calculated, so the layer may block more than this shows."]}}, "log10_rate_of_the_fastest_reaction_per_site_per_second": {"r²SCAN+rVV10": [4.2, 4.1, 4.1], "rev-vdW-DF2": [4.2, 4.1, 4.1], "optB88-vdW": [4.2, 4.1, 4.1], "spread": [0.0, 0.0, 0.0]}, "notes_on_the_results": {"doubts": ["The search moved inhibitors by up to 2.6 Å across the face, and the energies include that. No barrier to those moves was calculated, so the layer may block more than this shows."]}}, "SiOCH": "The cell holds one molecule, so this is the clean surface."}, "comparison": {"about": "These are calculated steps on ideal slabs, and no forecast of whether or where a film grows, even where the methods agree. A rule that we built on such steps called 22 of 50 published cases of selective deposition rightly (44%), where always saying “no selectivity” gets 25. What follows comes from the same states as the rates above. The precursor's uptake is how often an empty site gains it for at least a second. Where the bound molecule stays that long, every collision is assumed to count, less any that a calculated saddle before that state turns back. Otherwise it's the collisions times the chance of its likeliest reaction that leaves its central atom there. It has a range where a product can fall back or carry that atom off, or where the whole molecule, if it ignored its neighbours, would fill most sites but leaves within a second, as the further step that uses that state up takes a second or no time. Where r²SCAN+rVV10 has a by-product leave within that second, its calculated exit is the further step, and gives no range. By our own criterion the inhibitor stays where a lone molecule takes the layer's form within 100 s at 100 Pa, and then can't return to the gas within a second. A form that loses an H to a metal, or an acidic one to a bare metallic nitride's N or a metal's adsorbed O (whose hop to the metal is assumed), stays instead unless it's over 0.2 eV uphill in free energy, with that H adsorbed or gone as H₂ at 0.1 Pa, and always where we lack the H's energy. The layer is then taken to be complete, unless heat removes one of its molecules, or takes one over the top of a scission on a metal (other than a β hydrogen's), within a second, which may only thin it, and the precursor then has no rate. Nor has it where a form that wouldn't last crosses such a top, or loses one of two fragments other than H, sooner than it returns to the gas. Otherwise, where no form stays the surface is taken to be clean, though a few molecules may still break there, and where only another form does, whose layer wasn't calculated, the precursor has no rate. A layer is full by our own cut-off on what a further molecule gains, and a missing molecule's site is as it was before the inhibitor came. Further bonds, cross-links and reactions of a molecule's leftover ligands are left out, and only a few sorts of loss were searched. A form that has given off a by-product is assumed not to return, though on a hydroxylated oxide it might, by taking a neighbouring OH's proton.", "the_inhibitor's_fate": {"Ru(0001)": {"note": "These leave out a possible way of decomposing, which wasn't searched.", "r²SCAN+rVV10": ["thins or decomposes", "thins or decomposes", "thins or decomposes"], "rev-vdW-DF2": ["thins or decomposes", "thins or decomposes", "thins or decomposes"], "optB88-vdW": ["thins or decomposes", "thins or decomposes", "thins or decomposes"]}, "SiOCH": {"note": "These leave out its decomposition, which has no calculated rate.", "r²SCAN+rVV10": ["stays", "stays", "stays"], "rev-vdW-DF2": ["stays", "stays", "stays"], "optB88-vdW": ["stays", "stays", "stays"], "HSE06-D3(BJ)": ["stays", "stays", "stays"], "ωB97M-V": ["stays", "stays", "stays"]}}, "log10_of_the_precursor's_uptake_on_Ru(0001)_over_that_on_SiOCH": {"without the inhibitor": {"r²SCAN+rVV10": [10.8, 9.5, 8.7], "rev-vdW-DF2": [11.5, 10.2, 9.3], "optB88-vdW": [7.7, 7.0, 6.6], "spread": [3.8, 3.2, 2.7]}}, "at_250_C": {"the inhibitor": "By r²SCAN+rVV10, on Ru(0001) the inhibitor thins or decomposes, and on SiOCH it stays. On Ru(0001) heat breaks up a better-held molecule of the layer in very roughly 10^-11 s (C₅H₁₄NSi* → CH₂* + C₄H₁₂NSi*, -0.7 eV), though its fragments may rejoin. What that leaves can differ from the calculated gap. On Ru(0001) H₂ removes a better-held molecule of the layer in about 10^-3 s (C₅H₁₄NSi* + H₂ → SiMe₃(NMe₂) + H*, +0.6 eV), which may only thin it, as it's crowded. What that leaves can differ from the calculated gap. On SiOCH one more molecule would still lower the free energy, by about 0.4 eV, so a real layer may be denser, and may block better. On SiOCH the layer that we call full hides only 20% of the face, not counting any groups of the face's own. On SiOCH no rate is given for the layer's loss by heat.", "without the inhibitor": "By r²SCAN+rVV10, on Ru(0001) the precursor binds by 3.7 eV and stays, and is assumed to be taken up at every collision, which is an upper limit, as any barrier on its way in is left out. On Ru(0001) its bound state already has a bond far longer than in the gas, and so is partly reacted. On SiOCH the precursor is taken up by reacting (O–H* + Ru(dmpd)₂ → O–Ru(dmpd)* + Hdmpd), at about 10^-5 s⁻¹. On SiOCH that reaction may have an easier way than the one that is given, so the rate may be too low. Its calculated uptake is at least tenfold faster on Ru(0001) by all 3 methods."}}, "run_times": {"about": "Measured hours of all the calculations that this pair draws on, most of which other records share. A card is a GPU.", "programs": ["dft", "dft", "PET-MAD-S 1.6.0", "dft-python", "simple-dftd3 1.7"], "r²SCAN+rVV10": {"core_hours": 1722.75, "card_hours": 0.41}, "rev-vdW-DF2": {"core_hours": 159.23}, "optB88-vdW": {"core_hours": 171.16}, "HSE06-D3(BJ)": {"core_hours": 20.56, "card_hours": 0.09}, "ωB97M-V": {"core_hours": 163.89, "card_hours": 0.18}, "searches, and other runs": {"core_hours": 632.51, "card_hours": 0.17}}}